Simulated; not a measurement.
{"formula": "Rb2PtAs2", "space_group": "Cmcm", "property": "surface energy and band edges", "of": {"face": "(0 1 0)", "termination": "Rb, with 2 As at 1.44 Å beneath it as cut"}, "method": {"name": "r²SCAN+rVV10 on a slab, with HSE06 for the band edges that are marked so", "program": "dft", "known_error": "In our tests on ten faces, ionisation energies were on average 0.4 eV off in HSE06 and 0.8 in r²SCAN, and up to 1.1 and 1.7 too low (MgO), and seven faces' affinities 0.3 and 0.4 eV off on average, and up to 0.9 and 1.2; the surface energy is untested."}, "notes": ["The cut breaks 9.8 Rb–As (3.46 Å) bonds per nm², besides 9.8 Rb–Rb (4.37 Å) contacts, for the two new faces together.", "The slab is bare and stoichiometric. A learned potential (PET-OMat) chose its cut and starting positions, from which r²SCAN+rVV10 relaxed it, with its middle held. A reconstruction may have been missed.", "The values leave out spin–orbit coupling."], "caution": "Some of these results are doubtful; see the notes after them.", "values": {"surface_energy_J_per_m2": 0.32, "ionisation_energy_eV": 1.44, "electron_affinity_eV": 0.86, "ionisation_energy_hse06_eV": 1.84, "electron_affinity_hse06_eV": 0.67, "gap_at_face_eV": 0.58, "tensile_surface_stress_averaged_over_directions_N_per_m": 0.3, "outer_atoms_move_out_from_slab_middle_A": {"Rb": -0.05}}, "structure": {"cell": {"a": 6.592, "b": 14.595, "c": 6.214}, "sites": [["Rb", "4c", 0, 0.2048, 0.25], ["Rb", "4c", 0, 0.5848, 0.25], ["Pt", "4a", 0, 0, 0], ["As", "8g", 0.1837, 0.8937, 0.25]], "relaxed_in": "r²SCAN+rVV10", "starting_structure": "a calculated one from the Materials Project", "slab": {"atoms": 30, "thickness_A": 21.9, "surface_cell": {"a": 6.21, "b": 6.59, "gamma": 90.0}}}, "ground_state": {"method": "r²SCAN+rVV10", "program": "dft", "energy_above_hull_meV_per_atom": 0, "magnetic_order": "none"}, "notes_on_the_results": {"notes": ["The ionisation energy lies outside the usual range, so it may be wrong.", "The remaining notes are on the crystal's structure and ground state.", "An estimate puts this formula's other structure higher. It rests on a stored DFT result in the DFT code's r²SCAN, shifted by a fit to the scale of the DFT code's r²SCAN+rVV10. Only the shift depends on a structure that a learned potential relaxed.", "At its size, the gap in r²SCAN+rVV10 is typically 20 to 40% too narrow, by our tests, and can be under half the real one."]}, "run_times": {"this_property": ["The learned potential PET-OMat, first guess at the structure, which DFT may not use (10 atoms): 12 s on 4 vCPUs (AMD EPYC).", "The learned potential PET-OMat, screening and relaxations of candidate slabs, 4 runs (at most 128 atoms): from 53 s (1 face) to 6.8 min (13 faces) on 16 vCPUs, summing to 11 min.", "r²SCAN+rVV10 relaxation in a fixed cell, 2 runs (cell with vacuum): 42 s (20 atoms, 16 k-points, 5 steps) and 3.1 min (40 atoms, 8 k-points, 7 steps) on 4 vCPUs.", "r²SCAN+rVV10 relaxation in a fixed cell (40 atoms, 18 k-points, cell with vacuum, 2 steps): 32 s on 16 vCPUs (AMD EPYC).", "r²SCAN+rVV10 single point, 5 runs: from 13 s (10 atoms, 5×5×5 k-mesh) to 4.8 min (40 atoms, 36 k-points, cell with vacuum) on 4 vCPUs (Intel Xeon), summing to 6.8 min.", "r²SCAN+rVV10 single point (10 atoms, 765 k-points): 27 s on 16 vCPUs (AMD EPYC).", "r²SCAN+rVV10 relaxation in a fixed cell, 3 runs (cell with vacuum): from 27 s (30 atoms, 12 k-points, 5 steps) to 75 s (40 atoms, 12 k-points, 4 steps) on 16 vCPUs (Intel Xeon), summing to 2.3 min.", "r²SCAN+rVV10 single point, 5 runs (cell with vacuum): from 18 s (30 atoms, 6 k-points) to 3.4 min (50 atoms, 45 k-points) on 16 vCPUs (Intel Xeon), summing to 6.3 min.", "r²SCAN+rVV10 single point, 3 runs: from 18 s (10 atoms, 135 k-points) to 65 s (30 atoms, 20 k-points, cell with vacuum) on 4 vCPUs (Intel Xeon), summing to 1.8 min.", "r²SCAN+rVV10 single point with band energies, 2 runs (bands at 16 k-points, cell with vacuum): 34 s (30 atoms, 25 k-points) and 73 s (40 atoms, 20 k-points) on 16 vCPUs (Intel Xeon).", "r²SCAN+rVV10 single point with band energies, 2 runs (10 atoms, bands at 1 k-point): 24 s (48 k-points) and 29 s (90 k-points) on 4 vCPUs (Intel Xeon).", "HSE06 single point with band energies (10 atoms, 48 k-points, bands at 1 k-point): 24 s on 16 vCPUs (Intel Xeon).", "HSE06 single point, 2 runs (cell with vacuum): 50 s (20 atoms, 9 k-points) and 73 s (30 atoms, 6 k-points) on 16 vCPUs (Intel Xeon).", "Together these used 7.4 vCPU-hours.", "These runs were for 4 cuts of its faces together."]}}